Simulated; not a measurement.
{"formula": "CsPaBr4", "space_group": "C2/m", "property": "band gap", "method": {"name": "HSE06, without phonons or spin–orbit coupling", "program": "dft", "known_error": "We have no test on such magnets, and in our tests on four magnetic dioxides of actinides HSE06 missed the measured gap by 0.3 eV on average."}, "notes": ["The least direct gap is taken within one spin.", "HSE06 with spin–orbit coupling isn't set up here for magnets.", "Spin–orbit coupling, which is left out, splits a partly filled f shell, and may change this gap markedly.", "Coordinates of k are in the reciprocal axes of the conventional cell.", "The remaining notes are on the crystal's structure and ground state.", "Few compounds of Pa have been made, so a missing competing phase is likelier than usual.", "A partly filled 5f shell has several states in r²SCAN, and a calculation can end in one that is up to 0.1 eV per atom above the lowest, with another gap and another ranking of the magnetic orders.", "r²SCAN puts the filled 5f levels of protactinium too high and the empty ones too low, so the real gap may be much wider than r²SCAN's, as it was by 1.5 to 2 eV in our tests of three dioxides.", "r²SCAN+rVV10 can choose the wrong magnetic order, or give one to a crystal that really has none."], "caution": "The crystal's structure or ground state is in some doubt; see the notes after the results.", "values": {"band_gap_eV": 0.91, "gap_type": "between opposite spins", "valence_top_at": "zone-boundary point k = (0.5, 0.5, 0)", "conduction_bottom_at": "Γ", "least_direct_gap_eV": 1.79, "least_direct_gap_at": "zone-boundary point k = (1, 0, 0)", "band_gap_with_spin_orbit_eV": null}, "structure": {"cell": {"a": 16.148, "b": 8.292, "c": 6.96, "beta": 104.74}, "sites": [["Cs", "4i", 0.1918, 0, 0.2387], ["Pa", "4i", 0.4999, 0, 0.2506], ["Br", "4g", 0, 0.2088, 0], ["Br", "4i", 0.3382, 0, 0.9007], ["Br", "8j", 0.1119, 0.2849, 0.5665]], "relaxed_in": "r²SCAN+rVV10", "starting_structure": "a calculated one from the Alexandria database"}, "ground_state": {"method": "r²SCAN+rVV10", "program": "dft", "energy_above_hull_meV_per_atom": 21, "band_gap_eV": 0.11, "band_gap_with_spin_orbit_eV": 0.0, "magnetic_order": "ferromagnetic", "kind_of_order_is_decided_in_this_method": false}, "notes_on_the_results": {"notes": ["The valence top is in the majority spin, and the conduction bottom in the other.", "The remaining notes are on the crystal's structure and ground state.", "The ground state's moments on protactinium are the spins alone, without the orbital moments that spin–orbit coupling brings. The real moments on protactinium, and their order, may be quite different, or they may vanish.", "The magnetic order is undecided, since the lowest states are too close to rank with confidence."]}, "run_times": {"this_property": ["HSE06 single point with band energies (12 atoms, 24 k-points, bands at 4 k-points, spin-polarised): 5.0 min on 16 vCPUs (AMD EPYC).", "HSE06 single point with band energies (12 atoms, 24 k-points, bands at 4 k-points, spin-polarised): 9.6 min on 32 vCPUs (Intel Xeon).", "PBEsol+U single point, 3 runs (12 atoms, 9 k-points, spin-polarised): 24 to 86 s each on 4 vCPUs (Intel Xeon), summing to 2.9 min.", "PBEsol+U search for the lowest filling of the orbitals (12 atoms, 9 k-points, spin-polarised, light settings): 5.5 min on 4 vCPUs (Intel Xeon).", "Together these used 7.0 vCPU-hours."]}}